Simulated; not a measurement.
{"formula": "MgZnO2", "space_group": "Pmc2_1", "property": "surface energy and band edges", "of": {"face": "(1 0 0)", "terminations": ["ZnO, with MgO at 1.63 Å beneath it as cut", "MgO, with ZnO at 1.63 Å beneath it as cut"]}, "method": {"name": "r²SCAN on a slab, with HSE06 for the band edges that are marked so", "program": "dft", "known_error": "In our tests on ten faces, ionisation energies were on average 0.4 eV off in HSE06 and 0.8 in r²SCAN, and up to 1.1 and 1.7 too low (MgO), and seven faces' affinities 0.3 and 0.4 eV off on average, and up to 0.9 and 1.2; the surface energy is untested."}, "notes": ["The band edges are the crystal's own, and leave out the face's states in the gap, which either side may hold.", "The cut breaks 6.9 Mg–O (1.96 Å) and 6.9 Zn–O (1.98 Å) bonds per nm², for the two new faces together.", "The slab's two sides differ, so its energy and stress are their means, and any pair of numbers is in the order of the terminations.", "The slab is bare and stoichiometric. A learned potential (PET-OMat) chose its cut and starting positions, from which r²SCAN relaxed it, with its middle held. A reconstruction may have been missed.", "The remaining notes are on the crystal's structure and ground state.", "The gap in r²SCAN is typically 20 to 30% too narrow, by our tests."], "values": {"mean_surface_energy_J_per_m2": 1.38, "ionisation_energy_eV": [6.85, 5.41], "electron_affinity_eV": [4.19, 2.75], "ionisation_energy_hse06_eV": [7.62, 6.27], "electron_affinity_hse06_eV": [3.76, 2.41], "filled_surface_states_above_valence_top_eV": 0.34, "mean_tensile_surface_stress_averaged_over_directions_N_per_m": -0.5, "outer_atoms_move_out_from_slab_middle_A": [{"Zn": -0.23, "O": -0.03}, {"Mg": -0.14, "O": 0.01}]}, "structure": {"cell": {"a": 3.265, "b": 5.614, "c": 5.153}, "sites": [["Mg", "2a", 0, 0.1706, 0], ["Zn", "2b", 0.5, 0.3329, 0.5002], ["O", "2a", 0, 0.1638, 0.6163], ["O", "2b", 0.5, 0.3324, 0.1146]], "relaxed_in": "r²SCAN", "starting_structure": "an ordered model of a disordered alloy, made by putting other elements into a structure from the Materials Project or the Crystallography Open Database and relaxing it with the learned potential PET-OMat", "slab": {"atoms": 48, "thickness_A": 19.6, "surface_cell": {"a": 5.15, "b": 5.61, "gamma": 90.0}}}, "ground_state": {"method": "r²SCAN", "program": "dft", "energy_above_hull_meV_per_atom": 51, "magnetic_order": "none"}, "run_times": {"this_property": ["The learned potential PET-OMat, first guess at the structure, which DFT may not use (8 atoms): 9 s on 4 vCPUs (Intel Xeon).", "The learned potential PET-OMat, screening and relaxations of candidate slabs, 3 runs (at most 128 atoms): from 31 s (1 face) to 3.1 min (13 faces) on 16 vCPUs, summing to 4.7 min.", "r²SCAN relaxation in a fixed cell, 5 runs (cell with vacuum): from 9 s (32 atoms, 20 k-points, 4 steps) to 19 s (48 atoms, 12 k-points, 4 steps) on 16 vCPUs (AMD EPYC), summing to 70 s.", "r²SCAN relaxation in a fixed cell (32 atoms, 12 k-points, cell with vacuum, 4 steps): 25 s on 4 vCPUs (AMD EPYC 9R45).", "r²SCAN single point, 10 runs: from 7 s (8 atoms, 140 k-points) to 55 s (32 atoms, 16 k-points, cell with vacuum) on 4 vCPUs, summing to 3.7 min.", "r²SCAN single point, 3 runs (48 atoms, 16 k-points, cell with vacuum): 19 to 20 s each on 16 vCPUs (AMD EPYC), summing to 58 s.", "r²SCAN single point with band energies, 3 runs (cell with vacuum): from 26 s (48 atoms, 16 k-points, bands at 22 k-points) to 39 s (32 atoms, 28 k-points, bands at 37 k-points) on 16 vCPUs, summing to 1.7 min.", "r²SCAN single point with band energies, 2 runs (8 atoms, bands at 1 k-point): 7 s (108 k-points) and 7 s (64 k-points) on 4 vCPUs (AMD EPYC).", "HSE06 single point with band energies (8 atoms, 108 k-points, bands at 1 k-point): 14 s on 16 vCPUs (AMD EPYC).", "HSE06 single point, 3 runs (cell with vacuum): from 59 s (24 atoms, 12 k-points) to 2.7 min (32 atoms, 9 k-points) on 16 vCPUs (AMD EPYC), summing to 6.3 min.", "Together these used 4.3 vCPU-hours.", "These runs were for 3 cuts of its faces together."]}}